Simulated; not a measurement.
{"formula": "CuScS2", "space_group": "P3m1", "property": "point defect", "of": {"defect": "V on Sc's site"}, "method": {"name": "r²SCAN supercell at one k-point, searched from several starting structures in PBEsol, corrected for its size, and set against HSE06's band edges", "program": "VASP 6.6.1, with our DFT code for the band edges and the permittivity, and pydefect 0.10.1 for the correction", "known_error": "Twenty-nine levels of Ti to Cu, nearly all in tetrahedral semiconductors, were 0.2 eV from measured ones on average, but both in gaps of over 3.5 eV were 0.8 too high; formation energies were 0.5 eV off for Schottky and Frenkel pairs, nearly all in halides, and a like calculation of neutral oxygen vacancies was 0.8 eV off."}, "notes": ["Charges from +2 to −4 were calculated, in a supercell of 48 atoms whose images lie 9.6 Å apart. There, at one mean-value k-point, away from Γ, VASP relaxed 37 defect structures with PBEsol, and then, with r²SCAN, the best at each charge that the defect held. A relaxation stops, often at its first step in the second functional, once it is predicted to gain under 4 meV more in the first or 8 meV in the second, and that gain is counted. One that runs out of steps may have up to 50 meV left. The size correction (after Kumagai and Oba) uses a static permittivity of 12 to 21 by axis.", "Where V has a partly filled d or f shell, its levels are less sure, since r²SCAN misplaces such a shell.", "Only the nearest neighbours are listed, so longer bonds may be left out.", "The remaining notes are on the crystal's structure and ground state.", "r²SCAN puts Cu's and Ag's filled d levels too high, so such a compound's gap is typically 0.6 to 1.1 eV too narrow, and can close."], "caution": "Some of these results are doubtful; see the notes after them.", "structure": {"cell": {"a": 3.735, "c": 5.997}, "sites": [["Cu", "1a", 0, 0, 0], ["Sc", "1b", "1/3", "2/3", 0.3989], ["S", "1a", 0, 0, 0.6232], ["S", "1c", "2/3", "1/3", 0.1401]], "relaxed_in": "r²SCAN", "starting_structure": "a measured one from the Crystallography Open Database"}, "values": {"host_band_gap_eV": 1.89, "stable_charges": [0, -1], "transition_levels": [{"charges": "0/-1", "above_valence_band_eV": 0.87, "below_conduction_band_eV": 1.02}], "formation_energy_with_fermi_level_at_valence_band_top_eV": {"+2": 0.79, "0": 0.73, "-1": 1.6}, "formation_energy_with_fermi_level_in_mid_gap_eV": 0.65, "growth_for_these_energies": {"favours_the_defect": "most", "chemical_potentials_from_elements_at_0_K_eV": {"V": -1.9, "Sc": -4.05}, "in_equilibrium_with": ["elemental Cu", "solid Sc₂S₃ from the Materials Project", "solid Cu₃VS₄ from the Materials Project"]}, "unpaired_electrons": {"0": 2, "-1": 3}, "capture_of_a_carrier": {"charge_before": 0, "captures": "electron", "zero_phonon_line_eV": 1.02, "relaxation_energy_eV": 0.19, "mean_phonon_energy_meV": 35, "huang_rhys_factor": 5.5, "classical_barrier_to_nonradiative_capture_eV": 0.89, "emission_peak_if_radiative_eV": 0.83, "emission_width_at_300_K_eV": 0.25}}, "ground_state": {"method": "r²SCAN", "program": "our DFT code", "energy_above_hull_meV_per_atom": 0, "magnetic_order": "none"}, "notes_on_the_results": {"notes": ["Aligned by the mean electrostatic potential, HSE06's valence-band top lies 0.55 eV below r²SCAN's, and its conduction-band bottom 0.23 eV above r²SCAN's, whose gap is 1.11 eV with the supercell's settings. Unless it is said below, a deep level stays put while those edges move, so its depth changes by that edge's shift.", "No positive state was found to be stable in the gap (though the crossing (+2/0) lies only 0.03 eV inside the valence band).", "At a charge of 0, with two unpaired electrons and 88% of the atoms' spin on one V, it has 6 S at 2.43 to 2.65 Å, where Sc had 6 S at 2.54 to 2.66 Å. At a charge of −1, with three unpaired electrons and 92% of the atoms' spin on one V, it has 6 S at 2.50 to 2.66 Å, where Sc had 6 S at 2.54 to 2.66 Å.", "At a charge of 0 the defect can capture an electron from the conduction-band bottom, which frees 1.02 eV. The atoms then move, by 1.1 amu^½ Å in mass-weighted distance, and give 0.19 eV to phonons, so the emission peaks at 0.83 eV. Of that relaxation, 0.10 eV is the correction for the cell's size, mostly for the ions' polarisation beyond it. The motion and its forces are only those within the cell. By the forces that set off that motion, the phonons' mean energy is 35 meV, and so the Huang–Rhys factor is 5.5. That makes the band 0.19 eV wide at half its height in the cold, and 0.25 eV at 300 K. The two states' parabolas cross 0.89 eV up, which is the classical barrier to capture without light. Any error in HSE06's gap passes into these energies. Stiff modes rule the phonons' mean energy, so the Huang–Rhys factor is a lower bound. This isn't the light of a transition within V's own d or f shells, which wasn't calculated. In our tests in GaN, this method's emission peaks were 0.15 to 0.9 eV too low.", "With the Fermi level at the valence-band top, the formation energy is 5.36 eV at a charge of −2 and 9.97 eV at −4. By these runs those charges are never stable, and in a larger cell the defect may not keep them.", "With the Fermi level less than 0.29 eV below the conduction-band bottom its energy is below zero, so it would form until it had pushed the Fermi level back."]}, "run_times": {"this_property": ["Our DFT code, r²SCAN single point (4 atoms, 144 k-points): 5 s on 4 vCPUs (AMD EPYC).", "Our DFT code, HSE06 single point with band energies (4 atoms, 243 k-points, bands at 2 k-points): 26 s on 16 vCPUs (AMD EPYC).", "Our DFT code, r²SCAN single point with band energies (4 atoms, 288 k-points, bands at 4 k-points): 6 s on 4 vCPUs (AMD EPYC).", "Our DFT code, r²SCAN DFPT Γ-point phonons, permittivity and Born charges with their ground state (4 atoms, 243 k-points, further k-points of its own for the field's response): 38 s on 4 vCPUs (AMD EPYC).", "pydefect, finite-size charge corrections, 37 runs: 2 to 3 s each on 4 vCPUs, summing to 87 s.", "Its runs, timed or not, include those on the perfect crystal, and any on an element, but not those behind its hull of competing phases."]}}